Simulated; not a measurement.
{"formula": "KSm(SO4)2·H2O", "space_group": "P2_1/c", "property": "surface energy and band edges", "of": {"face": "(0 0 1)", "termination": "KO, with 2 O at 0.89 Å and S at 1.21 Å beneath it as cut"}, "method": {"name": "r²SCAN on a slab", "program": "our DFT code"}, "notes": ["The cut isn't flat, but goes round some atoms.", "The cut breaks 11.8 K–O (2.79 to 3.16 Å) and 4.7 Sm–O (2.43 to 2.44 Å) bonds per nm², besides 2.4 H···O (1.96 Å) hydrogen bonds, for the two new faces together.", "The slab is bare and stoichiometric. A learned potential (PET-OMat) chose its cut and starting positions, from which r²SCAN relaxed it, with its middle held.", "The remaining notes are on the crystal's structure and ground state.", "Sm is calculated as trivalent, with its 4f electrons held in the core, so their moment and levels are left out. Its PAW file is pslibrary's, regenerated with an added f projector that was set by agreement with VASP.", "Sm's empty 4f level may really lie below the conduction band, and narrow the gap.", "The gap in r²SCAN is usually too narrow, unless a real 4f level lies inside it."], "caution": "Some of these results are doubtful; see the notes after them.", "structure": {"cell": {"a": 9.995, "b": 8.466, "c": 10.274, "beta": 118.54}, "sites": [["K", "4e", 0.2144, 0.1863, 0.1907], ["Sm", "4e", 0.265, 0.658, 0.033], ["H", "4e", 0.2765, 0.5166, 0.4301], ["H", "4e", 0.4064, 0.5018, 0.5923], ["S", "4e", 0.0499, 0.6307, 0.1766], ["S", "4e", 0.4794, 0.6832, 0.8896], ["O", "4e", 0.0539, 0.7447, 0.0683], ["O", "4e", 0.0695, 0.7124, 0.3111], ["O", "4e", 0.0988, 0.0502, 0.3896], ["O", "4e", 0.1774, 0.5185, 0.2129], ["O", "4e", 0.3048, 0.545, 0.5321], ["O", "4e", 0.3309, 0.6013, 0.8359], ["O", "4e", 0.4049, 0.079, 0.6143], ["O", "4e", 0.4603, 0.6813, 0.2904], ["O", "4e", 0.476, 0.2612, 0.959]], "relaxed_in": "r²SCAN", "starting_structure": "a calculated one from the Materials Project", "slab": {"atoms": 120, "thickness_A": 18.1, "surface_cell": {"a": 8.47, "b": 10.0, "gamma": 90.0}}}, "values": {"surface_energy_J_per_m2": null, "ionisation_energy_eV": null, "electron_affinity_eV": null}, "ground_state": {"method": "r²SCAN", "program": "our DFT code", "energy_above_hull_meV_per_atom": 2, "magnetic_order_without_4f_moments": "none"}, "notes_on_the_results": {"notes": ["More than 3.5 Å below the face, neighbouring atoms move 0.5 Å against each other as the slab relaxes, so it may no longer be a piece of this crystal. So its figures are unreliable, and none is given as a value."], "on_the_method": {"known_error": "None applies, since it gives no value."}}, "run_times": {"this_property": ["The learned potential PET-OMat, first guess at the structure, which DFT may not use (60 atoms): 20 s on 4 vCPUs (Intel Xeon).", "The learned potential PET-OMat, screening and relaxations of candidate slabs, 4 runs: from 4.1 min (at most 128 atoms, 1 face) to 26 min (at most 200 atoms, 5 faces) on 16 vCPUs (AMD EPYC), summing to 61 min.", "Our DFT code, r²SCAN relaxation in a fixed cell, 5 runs (4 k-points, cell with vacuum): from 86 s (120 atoms, 12 steps) to 2.6 min (120 atoms, 16 steps) on 16 vCPUs, summing to 9.8 min.", "Our DFT code, r²SCAN single point, 10 runs: from 10 s (60 atoms, 18 k-points) to 76 s (180 atoms, 4 k-points, cell with vacuum) on 16 vCPUs, summing to 5.9 min.", "Our DFT code, r²SCAN single point with band energies, 4 runs: from 6 s (60 atoms, 8 k-points, bands at 1 k-point) to 3.0 min (180 atoms, 4 k-points, bands at 14 k-points, cell with vacuum) on 16 vCPUs, summing to 6.0 min.", "Our DFT code, HSE06 single point with band energies (60 atoms, 8 k-points, bands at 1 k-point): 2.6 min on 32 vCPUs (AMD EPYC).", "Our DFT code, HSE06 single point, 2 runs (120 atoms, cell with vacuum): 99 min (2 k-points) and 3.4 h (4 k-points) on 32 vCPUs.", "Together these used 184 vCPU-hours.", "These runs were for 3 cuts of its faces together."]}}